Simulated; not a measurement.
{"material": "amorphous Sc₀.₇Nb₀.₃O₁.₈ on GaN", "family": "amorphous insulators on GaN and silicon carbide", "design": {"channel": "GaN", "host": "Sc", "guest": "Nb", "share": 0.3, "nitrogen": 0}, "what": "one periodic stack of amorphous Sc₀.₇Nb₀.₃O₁.₈ and GaN(0001), with two interfaces", "formula": "Ga120Nb12Sc28H18N120O81", "method": "Quenched from the melt with the learned potential PET-MAD, and partly relaxed in r²SCAN with the channel's inner planes held. The barriers use this stack's line-up, HSE06 edges for the channel, and dielectric-dependent PBE0 edges for the vibrating glass. The channel is two mirrored halves, whose backs are capped with hydrogen and face each other across a gap.", "check_against_measurements": {"summary": "Barriers for holes were compared with 18 photoemission values from three groups, mostly of simple oxides on GaN. A change of insulator within one group's values was 0.63 eV off, against 1.03 eV for predicting no change, but among the metal oxides alone it was hardly better than predicting no change. Barriers for electrons failed the same check (1.6 eV off, no better than no change), and oxynitrides, the interface's own dipole and the other properties are unchecked.", "properties": {"barrier for holes": {"bar": "missed, with an error in a change of 0.63 eV, where 0.5 was allowed and predicting no change gives 1.03", "least_change_taken_as_resolved": "0.65 eV"}}, "failed": {"barrier for electrons": "an error in a change of 1.63 eV, against a bar of 0.50 and 1.60 for predicting no change"}}, "known_limit": "Against 12 measured cases on GaN and SiC, ten of this method's conduction edges were within about 0.8 eV, as often high as low. MgO's was about 3 eV too low, and that of an oxide of Al and Ti 1.5 eV too high. So a change in the barrier for electrons between insulators was no better than predicting none.", "caveats": ["By our own rule, a cell is partly crystallised if its cations' strongest Bragg peak is over half a perfect crystal's. Glassy ones have 0.15 to 0.4 of it, and some lie between.", "The hybrid's gaps of these glasses can miss those of real films by about 2 eV either way. Silica's is 9.9 eV against a measured 8.9 (Afanas'ev and Stesmans, 2000), and MgO's barriers on GaN are 2.3 eV for holes and 0.1 for electrons, against a measured 1.2 and 2.8 (Supardan and colleagues, 2019)."], "quench_ps": 13.8, "partly_crystallised": false, "strongest_bragg_peak_of_the_cations": 0.289, "barriers_ev": {"electrons": 1.662, "holes": 0.632}, "r2scan_gap_at_one_k_point_ev": 2.282, "largest_force_left_ev_angstrom": 0.066, "structure_from_learned_potential": {"lattice_angstrom": [[9.567, 5.524, 0.0], [-9.567, 5.524, 0.0], [0.0, 0.0, 46.71]], "sites_fractional": [["Ga", 0.9999, 0.5009, 0.5997], ["Ga", 0.1677, 0.8359, 0.5928], ["Ga", 0.0032, 0.0034, 0.6005], ["Ga", 0.1693, 0.3385, 0.602], ["Ga", 0.3352, 0.6738, 0.6015], ["Ga", 0.3359, 0.1745, 0.602], ["Ga", 0.5015, 0.5036, 0.603], ["Ga", 0.6681, 0.8374, 0.5985], ["Ga", 0.5059, 0.0035, 0.6019], ["Ga", 0.668, 0.3372, 0.6008], ["Ga", 0.8317, 0.6669, 0.5988], ["Ga", 0.8363, 0.1713, 0.602], ["N", 0.1674, 0.6686, 0.5861], ["N", 0.3369, 0.0047, 0.5882], ["N", 0.1683, 0.1702, 0.5878], ["N", 0.3365, 0.5072, 0.5881], ["N", 0.5006, 0.837, 0.587], ["N", 0.5017, 0.3379, 0.587], ["N", 0.6647, 0.6687, 0.5864], ["N", 0.8371, 0.0052, 0.5869], ["N", 0.6682, 0.1697, 0.5873], ["N", 0.8345, 0.5022, 0.5863], ["N", 0.0003, 0.835, 0.5859], ["N", 0.0024, 0.3346, 0.5869], ["Ga", 0.1668, 0.6648, 0.5441], ["Ga", 0.3364, 0.0032, 0.5448], ["Ga", 0.1672, 0.1677, 0.5456], ["Ga", 0.3343, 0.5008, 0.546], ["Ga", 0.4996, 0.8336, 0.5451], ["Ga", 0.5007, 0.3347, 0.5455], ["Ga", 0.665, 0.6659, 0.5449], ["Ga", 0.8341, 0.0015, 0.5451], ["Ga", 0.6675, 0.1674, 0.5455], ["Ga", 0.8331, 0.4996, 0.5448], ["Ga", 0.9983, 0.8335, 0.5438], ["Ga", 0.0004, 0.3325, 0.5453], ["N", 0.0, 0.5, 0.5314], ["N", 0.1667, 0.8333, 0.5314], ["N", 0.0, 0.0, 0.5314], ["N", 0.1667, 0.3333, 0.5314], ["N", 0.3333, 0.6667, 0.5314], ["N", 0.3333, 0.1667, 0.5314], ["N", 0.5, 0.5, 0.5314], ["N", 0.6667, 0.8333, 0.5314], ["N", 0.5, 0.0, 0.5314], ["N", 0.6667, 0.3333, 0.5314], ["N", 0.8333, 0.6667, 0.5314], ["N", 0.8333, 0.1667, 0.5314], ["Ga", 0.0, 0.5, 0.4895], ["Ga", 0.1667, 0.8333, 0.4895], ["Ga", 0.0, 0.0, 0.4895], ["Ga", 0.1667, 0.3333, 0.4895], ["Ga", 0.3333, 0.6667, 0.4895], ["Ga", 0.3333, 0.1667, 0.4895], ["Ga", 0.5, 0.5, 0.4895], ["Ga", 0.6667, 0.8333, 0.4895], ["Ga", 0.5, 0.0, 0.4895], ["Ga", 0.6667, 0.3333, 0.4895], ["Ga", 0.8333, 0.6667, 0.4895], ["Ga", 0.8333, 0.1667, 0.4895], ["N", 0.1667, 0.6667, 0.4758], ["N", 0.3333, 1.0, 0.4758], ["N", 0.1667, 0.1667, 0.4758], ["N", 0.3333, 0.5, 0.4758], ["N", 0.5, 0.8333, 0.4758], ["N", 0.5, 0.3333, 0.4758], ["N", 0.6667, 0.6667, 0.4758], ["N", 0.8333, 1.0, 0.4758], ["N", 0.6667, 0.1667, 0.4758], ["N", 0.8333, 0.5, 0.4758], ["N", 0.0, 0.8333, 0.4758], ["N", 1.0, 0.3333, 0.4758], ["Ga", 0.1667, 0.6667, 0.4339], ["Ga", 0.3333, 1.0, 0.4339], ["Ga", 0.1667, 0.1667, 0.4339], ["Ga", 0.3333, 0.5, 0.4339], ["Ga", 0.5, 0.8333, 0.4339], ["Ga", 0.5, 0.3333, 0.4339], ["Ga", 0.6667, 0.6667, 0.4339], ["Ga", 0.8333, 1.0, 0.4339], ["Ga", 0.6667, 0.1667, 0.4339], ["Ga", 0.8333, 0.5, 0.4339], ["Ga", 0.0, 0.8333, 0.4339], ["Ga", 1.0, 0.3333, 0.4339], ["N", 0.0, 0.5, 0.4202], ["N", 0.1667, 0.8333, 0.4202], ["N", 0.0, 0.0, 0.4202], ["N", 0.1667, 0.3333, 0.4202], ["N", 0.3333, 0.6667, 0.4202], ["N", 0.3333, 0.1667, 0.4202], ["N", 0.5, 0.5, 0.4202], ["N", 0.6667, 0.8333, 0.4202], ["N", 0.5, 0.0, 0.4202], ["N", 0.6667, 0.3333, 0.4202], ["N", 0.8333, 0.6667, 0.4202], ["N", 0.8333, 0.1667, 0.4202], ["Ga", 0.0, 0.5, 0.3783], ["Ga", 0.1667, 0.8333, 0.3783], ["Ga", 0.0, 0.0, 0.3783], ["Ga", 0.1667, 0.3333, 0.3783], ["Ga", 0.3333, 0.6667, 0.3783], ["Ga", 0.3333, 0.1667, 0.3783], ["Ga", 0.5, 0.5, 0.3783], ["Ga", 0.6667, 0.8333, 0.3783], ["Ga", 0.5, 0.0, 0.3783], ["Ga", 0.6667, 0.3333, 0.3783], ["Ga", 0.8333, 0.6667, 0.3783], ["Ga", 0.8333, 0.1667, 0.3783], ["N", 0.1667, 0.6667, 0.3646], ["N", 0.3333, 1.0, 0.3646], ["N", 0.1667, 0.1667, 0.3646], ["N", 0.3333, 0.5, 0.3646], ["N", 0.5, 0.8333, 0.3646], ["N", 0.5, 0.3333, 0.3646], ["N", 0.6667, 0.6667, 0.3646], ["N", 0.8333, 1.0, 0.3646], ["N", 0.6667, 0.1667, 0.3646], ["N", 0.8333, 0.5, 0.3646], ["N", 0.0, 0.8333, 0.3646], ["N", 1.0, 0.3333, 0.3646], ["H", 0.3333, 1.0, 0.3427], ["H", 0.1667, 0.1667, 0.3427], ["H", 0.3333, 0.5, 0.3427], ["H", 0.5, 0.8333, 0.3427], ["H", 0.6667, 0.6667, 0.3427], ["H", 0.6667, 0.1667, 0.3427], ["H", 0.8333, 0.5, 0.3427], ["H", 0.0, 0.8333, 0.3427], ["H", 1.0, 0.3333, 0.3427], ["Ga", 0.9981, 0.4993, 0.0004], ["Ga", 0.1655, 0.8324, 0.9999], ["Ga", 0.0002, 0.9985, 0.001], ["Ga", 0.1659, 0.3324, 0.9999], ["Ga", 0.3331, 0.6662, 0.0], ["Ga", 0.3317, 0.1663, 0.9995], ["Ga", 0.5009, 0.5038, 0.0035], ["Ga", 0.6666, 0.8346, 0.0003], ["Ga", 0.4995, 0.9981, 1.0], ["Ga", 0.6623, 0.3347, 0.9979], ["Ga", 0.8351, 0.6682, 0.0022], ["Ga", 0.8336, 0.1648, 0.9969], ["N", 0.1664, 0.6659, 0.0136], ["N", 0.3333, 0.9995, 0.0133], ["N", 0.167, 0.1682, 0.0136], ["N", 0.3293, 0.4989, 0.0143], ["N", 0.4983, 0.8323, 0.0138], ["N", 0.497, 0.3328, 0.014], ["N", 0.6699, 0.6715, 0.0149], ["N", 0.8345, 0.0015, 0.0134], ["N", 0.6676, 0.1683, 0.0116], ["N", 0.8294, 0.4963, 0.0138], ["N", 0.0018, 0.8337, 0.0147], ["N", 0.9984, 0.3313, 0.0123], ["Ga", 0.1668, 0.6668, 0.0554], ["Ga", 0.3334, 0.9999, 0.0553], ["Ga", 0.1673, 0.1672, 0.0555], ["Ga", 0.3321, 0.4998, 0.056], ["Ga", 0.4997, 0.8332, 0.0556], ["Ga", 0.4999, 0.3324, 0.0556], ["Ga", 0.6678, 0.6682, 0.0563], ["Ga", 0.8337, 0.0007, 0.0552], ["Ga", 0.6675, 0.1674, 0.0545], ["Ga", 0.8323, 0.4987, 0.0556], ["Ga", 0.0007, 0.8336, 0.0561], ["Ga", 0.9994, 0.3325, 0.0549], ["N", 0.0, 0.5, 0.0693], ["N", 0.1667, 0.8333, 0.0693], ["N", 0.0, 0.0, 0.0693], ["N", 0.1667, 0.3333, 0.0693], ["N", 0.3333, 0.6667, 0.0693], ["N", 0.3333, 0.1667, 0.0693], ["N", 0.5, 0.5, 0.0693], ["N", 0.6667, 0.8333, 0.0693], ["N", 0.5, 0.0, 0.0693], ["N", 0.6667, 0.3333, 0.0693], ["N", 0.8333, 0.6667, 0.0693], ["N", 0.8333, 0.1667, 0.0693], ["Ga", 0.0, 0.5, 0.1112], ["Ga", 0.1667, 0.8333, 0.1112], ["Ga", 0.0, 0.0, 0.1112], ["Ga", 0.1667, 0.3333, 0.1112], ["Ga", 0.3333, 0.6667, 0.1112], ["Ga", 0.3333, 0.1667, 0.1112], ["Ga", 0.5, 0.5, 0.1112], ["Ga", 0.6667, 0.8333, 0.1112], ["Ga", 0.5, 0.0, 0.1112], ["Ga", 0.6667, 0.3333, 0.1112], ["Ga", 0.8333, 0.6667, 0.1112], ["Ga", 0.8333, 0.1667, 0.1112], ["N", 0.1667, 0.6667, 0.1249], ["N", 0.3333, 1.0, 0.1249], ["N", 0.1667, 0.1667, 0.1249], ["N", 0.3333, 0.5, 0.1249], ["N", 0.5, 0.8333, 0.1249], ["N", 0.5, 0.3333, 0.1249], ["N", 0.6667, 0.6667, 0.1249], ["N", 0.8333, 1.0, 0.1249], ["N", 0.6667, 0.1667, 0.1249], ["N", 0.8333, 0.5, 0.1249], ["N", 0.0, 0.8333, 0.1249], ["N", 1.0, 0.3333, 0.1249], ["Ga", 0.1667, 0.6667, 0.1668], ["Ga", 0.3333, 1.0, 0.1668], ["Ga", 0.1667, 0.1667, 0.1668], ["Ga", 0.3333, 0.5, 0.1668], ["Ga", 0.5, 0.8333, 0.1668], ["Ga", 0.5, 0.3333, 0.1668], ["Ga", 0.6667, 0.6667, 0.1668], ["Ga", 0.8333, 1.0, 0.1668], ["Ga", 0.6667, 0.1667, 0.1668], ["Ga", 0.8333, 0.5, 0.1668], ["Ga", 0.0, 0.8333, 0.1668], ["Ga", 1.0, 0.3333, 0.1668], ["N", 0.0, 0.5, 0.1805], ["N", 0.1667, 0.8333, 0.1805], ["N", 0.0, 0.0, 0.1805], ["N", 0.1667, 0.3333, 0.1805], ["N", 0.3333, 0.6667, 0.1805], ["N", 0.3333, 0.1667, 0.1805], ["N", 0.5, 0.5, 0.1805], ["N", 0.6667, 0.8333, 0.1805], ["N", 0.5, 0.0, 0.1805], ["N", 0.6667, 0.3333, 0.1805], ["N", 0.8333, 0.6667, 0.1805], ["N", 0.8333, 0.1667, 0.1805], ["Ga", 0.0, 0.5, 0.2224], ["Ga", 0.1667, 0.8333, 0.2224], ["Ga", 0.0, 0.0, 0.2224], ["Ga", 0.1667, 0.3333, 0.2224], ["Ga", 0.3333, 0.6667, 0.2224], ["Ga", 0.3333, 0.1667, 0.2224], ["Ga", 0.5, 0.5, 0.2224], ["Ga", 0.6667, 0.8333, 0.2224], ["Ga", 0.5, 0.0, 0.2224], ["Ga", 0.6667, 0.3333, 0.2224], ["Ga", 0.8333, 0.6667, 0.2224], ["Ga", 0.8333, 0.1667, 0.2224], ["N", 0.1667, 0.6667, 0.2361], ["N", 0.3333, 1.0, 0.2361], ["N", 0.1667, 0.1667, 0.2361], ["N", 0.3333, 0.5, 0.2361], ["N", 0.5, 0.8333, 0.2361], ["N", 0.5, 0.3333, 0.2361], ["N", 0.6667, 0.6667, 0.2361], ["N", 0.8333, 1.0, 0.2361], ["N", 0.6667, 0.1667, 0.2361], ["N", 0.8333, 0.5, 0.2361], ["N", 0.0, 0.8333, 0.2361], ["N", 1.0, 0.3333, 0.2361], ["H", 0.3333, 1.0, 0.2579], ["H", 0.1667, 0.1667, 0.2579], ["H", 0.3333, 0.5, 0.2579], ["H", 0.5, 0.8333, 0.2579], ["H", 0.6667, 0.6667, 0.2579], ["H", 0.6667, 0.1667, 0.2579], ["H", 0.8333, 0.5, 0.2579], ["H", 0.0, 0.8333, 0.2579], ["H", 1.0, 0.3333, 0.2579], ["O", 0.9922, 0.9633, 0.6392], ["O", 0.3133, 0.7012, 0.6403], ["O", 0.9822, 0.0744, 0.8434], ["O", 0.6306, 0.5175, 0.8528], ["O", 0.2763, 0.7599, 0.8603], ["O", 0.0494, 0.1505, 0.7891], ["Nb", 0.8256, 0.8434, 0.6582], ["O", 0.0163, 0.8437, 0.9126], ["O", 0.9816, 0.318, 0.8946], ["O", 0.0296, 0.003, 0.9623], ["Nb", 0.6498, 0.0524, 0.8168], ["O", 0.1308, 0.1384, 0.9128], ["Sc", 0.2796, 0.8676, 0.8224], ["O", 0.3041, 0.168, 0.7528], ["O", 0.436, 0.6751, 0.7416], ["Sc", 0.5528, 0.587, 0.8818], ["Nb", 0.2721, 0.555, 0.7261], ["O", 0.6757, 0.3443, 0.6405], ["Nb", 0.3409, 0.4966, 0.9403], ["Sc", 0.1472, 0.5453, 0.793], ["Sc", 0.1208, 0.0439, 0.8214], ["O", 0.8113, 0.6729, 0.6375], ["O", 0.4581, 0.4489, 0.9159], ["O", 0.9383, 0.7172, 0.7405], ["O", 0.1289, 0.4468, 0.836], ["O", 0.0074, 0.4944, 0.6384], ["O", 0.5069, 0.4949, 0.6425], ["O", 0.5964, 0.6469, 0.8069], ["O", 0.4074, 0.5965, 0.8583], ["Sc", 0.9819, 0.5594, 0.7194], ["O", 0.6978, 0.692, 0.9134], ["O", 0.335, 0.6582, 0.9597], ["O", 0.7647, 0.7033, 0.6888], ["O", 0.2682, 0.5304, 0.9087], ["O", 0.5953, 0.1892, 0.8076], ["O", 0.3014, 0.0431, 0.8017], ["Sc", 0.6568, 0.5284, 0.9393], ["Nb", 0.4455, 0.2053, 0.7831], ["Sc", 0.7815, 0.2013, 0.8775], ["O", 0.6841, 0.8583, 0.6387], ["O", 0.3157, 0.9933, 0.917], ["O", 0.3409, 0.9823, 0.6819], ["Nb", 0.3677, 0.8363, 0.6737], ["O", 0.497, 0.9933, 0.9593], ["Sc", 0.3992, 0.4825, 0.8212], ["O", 0.1804, 0.3439, 0.9581], ["O", 0.8389, 0.42, 0.7446], ["O", 0.4688, 0.8826, 0.8087], ["Sc", 0.4983, 0.1544, 0.9371], ["Sc", 0.8396, 0.823, 0.7251], ["O", 0.2063, 0.2026, 0.6984], ["Nb", 0.1644, 0.1881, 0.7357], ["Sc", 0.7903, 0.3184, 0.7813], ["Sc", 0.4927, 0.1669, 0.6634], ["O", 0.2256, 0.2764, 0.8286], ["O", 0.5273, 0.871, 0.6903], ["Nb", 0.976, 0.6379, 0.9376], ["O", 0.9946, 0.5798, 0.8619], ["Nb", 0.8049, 0.5178, 0.8491], ["O", 0.8262, 0.5332, 0.915], ["O", 0.5228, 0.3355, 0.689], ["Sc", 0.6948, 0.0269, 0.6689], ["Sc", 0.0883, 0.7815, 0.8759], ["O", 0.7501, 0.1166, 0.7781], ["Sc", 0.3165, 0.8154, 0.9336], ["Sc", 0.1697, 0.5091, 0.6631], ["Sc", 0.6665, 0.32, 0.7169], ["Sc", 0.8391, 0.8481, 0.8927], ["Sc", 0.9529, 0.7035, 0.7829], ["O", 0.719, 0.8257, 0.7547], ["O", 0.1575, 0.8201, 0.96], ["O", 0.8829, 0.737, 0.8604], ["O", 0.7361, 0.3439, 0.8639], ["O", 0.991, 0.5106, 0.961], ["O", 0.9825, 0.0253, 0.7383], ["O", 0.8386, 0.1528, 0.9571], ["O", 0.3521, 0.1924, 0.6409], ["O", 0.4668, 0.3635, 0.7974], ["O", 0.5825, 0.2407, 0.7548], ["Nb", 0.6667, 0.987, 0.9331], ["O", 0.2062, 0.3734, 0.7436], ["O", 0.138, 0.5811, 0.7481], ["O", 0.826, 0.9611, 0.6876], ["O", 0.8196, 0.0235, 0.9081], ["O", 0.6034, 0.0193, 0.8574], ["O", 0.0171, 0.4232, 0.6928], ["O", 0.8289, 0.1769, 0.6414], ["O", 0.6225, 0.3375, 0.9589], ["O", 0.9402, 0.8589, 0.8006], ["O", 0.8109, 0.4801, 0.6908], ["O", 0.5146, 0.0027, 0.6418], ["Sc", 0.8549, 0.0076, 0.7746], ["O", 0.3236, 0.1443, 0.9598], ["Sc", 0.1477, 0.5325, 0.8742], ["Sc", 0.5368, 0.7483, 0.7818], ["O", 0.8356, 0.1944, 0.8348], ["O", 0.501, 0.8485, 0.9111], ["O", 0.6642, 0.8691, 0.9617], ["O", 0.1353, 0.6829, 0.9117], ["O", 0.7181, 0.9188, 0.8086], ["Sc", 0.8538, 0.3528, 0.6643], ["Nb", 0.1583, 0.0165, 0.9342], ["Nb", 0.0377, 0.2501, 0.8228], ["O", 0.3399, 0.5805, 0.7941], ["O", 0.1288, 0.7185, 0.799], ["O", 0.9856, 0.3537, 0.7911], ["O", 0.6757, 0.1865, 0.6882], ["O", 0.5092, 0.5424, 0.9651], ["O", 0.652, 0.1425, 0.9149], ["Sc", 0.762, 0.7821, 0.8287], ["O", 0.8277, 0.5158, 0.8083], ["O", 0.3133, 0.4949, 0.6903], ["Sc", 0.3374, 0.3434, 0.6667], ["O", 0.8403, 0.6605, 0.9627], ["Sc", 0.9997, 0.2119, 0.9263], ["Sc", 0.6762, 0.5118, 0.6652], ["Sc", 0.4806, 0.8107, 0.8666], ["O", 0.1692, 0.93, 0.8476], ["O", 0.6716, 0.7991, 0.8657], ["O", 0.194, 0.3612, 0.6409], ["O", 0.228, 0.6816, 0.6958]]}, "structure_after_r2scan": {"lattice_angstrom": [[9.567, 5.524, 0.0], [-9.567, 5.524, 0.0], [0.0, 0.0, 46.71]], "sites_fractional": [["Ga", 0.9994, 0.4993, 0.5999], ["Ga", 0.1673, 0.8343, 0.5935], ["Ga", 0.0026, 0.0015, 0.6007], ["Ga", 0.1687, 0.3367, 0.6021], ["Ga", 0.3347, 0.672, 0.6014], ["Ga", 0.3355, 0.1727, 0.602], ["Ga", 0.5005, 0.5014, 0.6032], ["Ga", 0.6683, 0.8358, 0.5989], ["Ga", 0.5059, 0.0019, 0.602], ["Ga", 0.6673, 0.3357, 0.601], ["Ga", 0.8314, 0.6655, 0.5992], ["Ga", 0.8359, 0.1701, 0.6021], ["N", 0.1671, 0.6673, 0.5861], ["N", 0.3368, 0.003, 0.5882], ["N", 0.1679, 0.1685, 0.5878], ["N", 0.3359, 0.5056, 0.588], ["N", 0.501, 0.8356, 0.5871], ["N", 0.5013, 0.3365, 0.587], ["N", 0.6645, 0.6673, 0.5866], ["N", 0.8368, 0.0038, 0.587], ["N", 0.668, 0.1684, 0.5873], ["N", 0.8341, 0.5009, 0.5864], ["N", 0.0001, 0.8335, 0.586], ["N", 0.0021, 0.3333, 0.5869], ["Ga", 0.1667, 0.6648, 0.5442], ["Ga", 0.3363, 0.003, 0.545], ["Ga", 0.167, 0.1676, 0.5458], ["Ga", 0.3342, 0.5005, 0.5461], ["Ga", 0.4999, 0.8336, 0.5452], ["Ga", 0.5007, 0.3346, 0.5457], ["Ga", 0.6649, 0.6657, 0.5452], ["Ga", 0.834, 0.0015, 0.5453], ["Ga", 0.6675, 0.1674, 0.5457], ["Ga", 0.833, 0.4995, 0.545], ["Ga", 0.9983, 0.8333, 0.5441], ["Ga", 0.0003, 0.3323, 0.5455], ["N", 0.0, 0.5, 0.5314], ["N", 0.1667, 0.8333, 0.5314], ["N", 0.0, 0.0, 0.5314], ["N", 0.1667, 0.3333, 0.5314], ["N", 0.3333, 0.6667, 0.5314], ["N", 0.3333, 0.1667, 0.5314], ["N", 0.5, 0.5, 0.5314], ["N", 0.6667, 0.8333, 0.5314], ["N", 0.5, 0.0, 0.5314], ["N", 0.6667, 0.3333, 0.5314], ["N", 0.8333, 0.6667, 0.5314], ["N", 0.8333, 0.1667, 0.5314], ["Ga", 0.0, 0.5, 0.4895], ["Ga", 0.1667, 0.8333, 0.4895], ["Ga", 0.0, 0.0, 0.4895], ["Ga", 0.1667, 0.3333, 0.4895], ["Ga", 0.3333, 0.6667, 0.4895], ["Ga", 0.3333, 0.1667, 0.4895], ["Ga", 0.5, 0.5, 0.4895], ["Ga", 0.6667, 0.8333, 0.4895], ["Ga", 0.5, 0.0, 0.4895], ["Ga", 0.6667, 0.3333, 0.4895], ["Ga", 0.8333, 0.6667, 0.4895], ["Ga", 0.8333, 0.1667, 0.4895], ["N", 0.1667, 0.6667, 0.4758], ["N", 0.3333, 1.0, 0.4758], ["N", 0.1667, 0.1667, 0.4758], ["N", 0.3333, 0.5, 0.4758], ["N", 0.5, 0.8333, 0.4758], ["N", 0.5, 0.3333, 0.4758], ["N", 0.6667, 0.6667, 0.4758], ["N", 0.8333, 1.0, 0.4758], ["N", 0.6667, 0.1667, 0.4758], ["N", 0.8333, 0.5, 0.4758], ["N", 0.0, 0.8333, 0.4758], ["N", 1.0, 0.3333, 0.4758], ["Ga", 0.1667, 0.6667, 0.4339], ["Ga", 0.3333, 1.0, 0.4339], ["Ga", 0.1667, 0.1667, 0.4339], ["Ga", 0.3333, 0.5, 0.4339], ["Ga", 0.5, 0.8333, 0.4339], ["Ga", 0.5, 0.3333, 0.4339], ["Ga", 0.6667, 0.6667, 0.4339], ["Ga", 0.8333, 1.0, 0.4339], ["Ga", 0.6667, 0.1667, 0.4339], ["Ga", 0.8333, 0.5, 0.4339], ["Ga", 0.0, 0.8333, 0.4339], ["Ga", 1.0, 0.3333, 0.4339], ["N", 0.0, 0.5, 0.4202], ["N", 0.1667, 0.8333, 0.4202], ["N", 0.0, 0.0, 0.4202], ["N", 0.1667, 0.3333, 0.4202], ["N", 0.3333, 0.6667, 0.4202], ["N", 0.3333, 0.1667, 0.4202], ["N", 0.5, 0.5, 0.4202], ["N", 0.6667, 0.8333, 0.4202], ["N", 0.5, 0.0, 0.4202], ["N", 0.6667, 0.3333, 0.4202], ["N", 0.8333, 0.6667, 0.4202], ["N", 0.8333, 0.1667, 0.4202], ["Ga", 0.0, 0.5, 0.3783], ["Ga", 0.1667, 0.8333, 0.3783], ["Ga", 0.0, 0.0, 0.3783], ["Ga", 0.1667, 0.3333, 0.3783], ["Ga", 0.3333, 0.6667, 0.3783], ["Ga", 0.3333, 0.1667, 0.3783], ["Ga", 0.5, 0.5, 0.3783], ["Ga", 0.6667, 0.8333, 0.3783], ["Ga", 0.5, 0.0, 0.3783], ["Ga", 0.6667, 0.3333, 0.3783], ["Ga", 0.8333, 0.6667, 0.3783], ["Ga", 0.8333, 0.1667, 0.3783], ["N", 0.1667, 0.6667, 0.3646], ["N", 0.3333, 1.0, 0.3646], ["N", 0.1667, 0.1667, 0.3646], ["N", 0.3333, 0.5, 0.3646], ["N", 0.5, 0.8333, 0.3646], ["N", 0.5, 0.3333, 0.3646], ["N", 0.6667, 0.6667, 0.3646], ["N", 0.8333, 1.0, 0.3646], ["N", 0.6667, 0.1667, 0.3646], ["N", 0.8333, 0.5, 0.3646], ["N", 0.0, 0.8333, 0.3646], ["N", 1.0, 0.3333, 0.3646], ["H", 0.3333, 1.0, 0.3427], ["H", 0.1667, 0.1667, 0.3427], ["H", 0.3333, 0.5, 0.3427], ["H", 0.5, 0.8333, 0.3427], ["H", 0.6667, 0.6667, 0.3427], ["H", 0.6667, 0.1667, 0.3427], ["H", 0.8333, 0.5, 0.3427], ["H", 0.0, 0.8333, 0.3427], ["H", 1.0, 0.3333, 0.3427], ["Ga", 0.9977, 0.4981, 0.0006], ["Ga", 0.1651, 0.8307, 0.9999], ["Ga", 0.9997, 0.9973, 0.0006], ["Ga", 0.1654, 0.3307, 0.9998], ["Ga", 0.3328, 0.6646, 0.0001], ["Ga", 0.3313, 0.1646, 0.9995], ["Ga", 0.5004, 0.5023, 0.0035], ["Ga", 0.6658, 0.8329, 0.0004], ["Ga", 0.4986, 0.9963, 0.0001], ["Ga", 0.6619, 0.3326, 0.9979], ["Ga", 0.8346, 0.6665, 0.0017], ["Ga", 0.8325, 0.1627, 0.9971], ["N", 0.1661, 0.6646, 0.0138], ["N", 0.3327, 0.9981, 0.0135], ["N", 0.1666, 0.1667, 0.0136], ["N", 0.329, 0.4973, 0.0144], ["N", 0.498, 0.831, 0.0141], ["N", 0.4967, 0.3314, 0.0139], ["N", 0.6696, 0.6699, 0.0148], ["N", 0.8342, 0.9998, 0.0135], ["N", 0.6669, 0.1665, 0.0119], ["N", 0.8291, 0.495, 0.0139], ["N", 0.0012, 0.8324, 0.0145], ["N", 0.9981, 0.3299, 0.0123], ["Ga", 0.1668, 0.6667, 0.0554], ["Ga", 0.3333, 0.9997, 0.0553], ["Ga", 0.1671, 0.167, 0.0554], ["Ga", 0.3319, 0.4996, 0.0559], ["Ga", 0.4996, 0.8331, 0.0556], ["Ga", 0.4997, 0.3323, 0.0555], ["Ga", 0.6678, 0.6681, 0.0562], ["Ga", 0.8336, 0.0005, 0.0552], ["Ga", 0.6673, 0.1672, 0.0544], ["Ga", 0.8322, 0.4987, 0.0555], ["Ga", 0.0005, 0.8335, 0.0558], ["Ga", 0.9994, 0.3323, 0.0548], ["N", 0.0, 0.5, 0.0693], ["N", 0.1667, 0.8333, 0.0693], ["N", 0.0, 0.0, 0.0693], ["N", 0.1667, 0.3333, 0.0693], ["N", 0.3333, 0.6667, 0.0693], ["N", 0.3333, 0.1667, 0.0693], ["N", 0.5, 0.5, 0.0693], ["N", 0.6667, 0.8333, 0.0693], ["N", 0.5, 0.0, 0.0693], ["N", 0.6667, 0.3333, 0.0693], ["N", 0.8333, 0.6667, 0.0693], ["N", 0.8333, 0.1667, 0.0693], ["Ga", 0.0, 0.5, 0.1112], ["Ga", 0.1667, 0.8333, 0.1112], ["Ga", 0.0, 0.0, 0.1112], ["Ga", 0.1667, 0.3333, 0.1112], ["Ga", 0.3333, 0.6667, 0.1112], ["Ga", 0.3333, 0.1667, 0.1112], ["Ga", 0.5, 0.5, 0.1112], ["Ga", 0.6667, 0.8333, 0.1112], ["Ga", 0.5, 0.0, 0.1112], ["Ga", 0.6667, 0.3333, 0.1112], ["Ga", 0.8333, 0.6667, 0.1112], ["Ga", 0.8333, 0.1667, 0.1112], ["N", 0.1667, 0.6667, 0.1249], ["N", 0.3333, 1.0, 0.1249], ["N", 0.1667, 0.1667, 0.1249], ["N", 0.3333, 0.5, 0.1249], ["N", 0.5, 0.8333, 0.1249], ["N", 0.5, 0.3333, 0.1249], ["N", 0.6667, 0.6667, 0.1249], ["N", 0.8333, 1.0, 0.1249], ["N", 0.6667, 0.1667, 0.1249], ["N", 0.8333, 0.5, 0.1249], ["N", 0.0, 0.8333, 0.1249], ["N", 1.0, 0.3333, 0.1249], ["Ga", 0.1667, 0.6667, 0.1668], ["Ga", 0.3333, 1.0, 0.1668], ["Ga", 0.1667, 0.1667, 0.1668], ["Ga", 0.3333, 0.5, 0.1668], ["Ga", 0.5, 0.8333, 0.1668], ["Ga", 0.5, 0.3333, 0.1668], ["Ga", 0.6667, 0.6667, 0.1668], ["Ga", 0.8333, 1.0, 0.1668], ["Ga", 0.6667, 0.1667, 0.1668], ["Ga", 0.8333, 0.5, 0.1668], ["Ga", 0.0, 0.8333, 0.1668], ["Ga", 1.0, 0.3333, 0.1668], ["N", 0.0, 0.5, 0.1805], ["N", 0.1667, 0.8333, 0.1805], ["N", 0.0, 0.0, 0.1805], ["N", 0.1667, 0.3333, 0.1805], ["N", 0.3333, 0.6667, 0.1805], ["N", 0.3333, 0.1667, 0.1805], ["N", 0.5, 0.5, 0.1805], ["N", 0.6667, 0.8333, 0.1805], ["N", 0.5, 0.0, 0.1805], ["N", 0.6667, 0.3333, 0.1805], ["N", 0.8333, 0.6667, 0.1805], ["N", 0.8333, 0.1667, 0.1805], ["Ga", 0.0, 0.5, 0.2224], ["Ga", 0.1667, 0.8333, 0.2224], ["Ga", 0.0, 0.0, 0.2224], ["Ga", 0.1667, 0.3333, 0.2224], ["Ga", 0.3333, 0.6667, 0.2224], ["Ga", 0.3333, 0.1667, 0.2224], ["Ga", 0.5, 0.5, 0.2224], ["Ga", 0.6667, 0.8333, 0.2224], ["Ga", 0.5, 0.0, 0.2224], ["Ga", 0.6667, 0.3333, 0.2224], ["Ga", 0.8333, 0.6667, 0.2224], ["Ga", 0.8333, 0.1667, 0.2224], ["N", 0.1667, 0.6667, 0.2361], ["N", 0.3333, 1.0, 0.2361], ["N", 0.1667, 0.1667, 0.2361], ["N", 0.3333, 0.5, 0.2361], ["N", 0.5, 0.8333, 0.2361], ["N", 0.5, 0.3333, 0.2361], ["N", 0.6667, 0.6667, 0.2361], ["N", 0.8333, 1.0, 0.2361], ["N", 0.6667, 0.1667, 0.2361], ["N", 0.8333, 0.5, 0.2361], ["N", 0.0, 0.8333, 0.2361], ["N", 1.0, 0.3333, 0.2361], ["H", 0.3333, 1.0, 0.2579], ["H", 0.1667, 0.1667, 0.2579], ["H", 0.3333, 0.5, 0.2579], ["H", 0.5, 0.8333, 0.2579], ["H", 0.6667, 0.6667, 0.2579], ["H", 0.6667, 0.1667, 0.2579], ["H", 0.8333, 0.5, 0.2579], ["H", 0.0, 0.8333, 0.2579], ["H", 1.0, 0.3333, 0.2579], ["O", 0.9922, 0.96, 0.6392], ["O", 0.3124, 0.6983, 0.6401], ["O", 0.978, 0.0725, 0.8426], ["O", 0.6388, 0.5281, 0.8532], ["O", 0.2777, 0.7579, 0.8609], ["O", 0.0502, 0.1465, 0.7888], ["Nb", 0.8261, 0.8413, 0.6586], ["O", 0.0136, 0.837, 0.9134], ["O", 0.976, 0.3025, 0.8958], ["O", 0.028, 0.0036, 0.9619], ["Nb", 0.6519, 0.0438, 0.8173], ["O", 0.1348, 0.1334, 0.9124], ["Sc", 0.2784, 0.865, 0.8226], ["O", 0.3018, 0.1634, 0.7534], ["O", 0.4337, 0.6676, 0.7412], ["Sc", 0.5417, 0.5761, 0.8823], ["Nb", 0.2691, 0.5475, 0.7262], ["O", 0.6741, 0.3416, 0.6405], ["Nb", 0.3407, 0.4911, 0.9407], ["Sc", 0.1419, 0.5417, 0.7923], ["Sc", 0.121, 0.0436, 0.8226], ["O", 0.8115, 0.6698, 0.6378], ["O", 0.4533, 0.4364, 0.9165], ["O", 0.9327, 0.7056, 0.7411], ["O", 0.1297, 0.4424, 0.8352], ["O", 0.0062, 0.4932, 0.6384], ["O", 0.5037, 0.4903, 0.6424], ["O", 0.5835, 0.6328, 0.8066], ["O", 0.3961, 0.5888, 0.8582], ["Sc", 0.9756, 0.5535, 0.7201], ["O", 0.6881, 0.6801, 0.9135], ["O", 0.3342, 0.6542, 0.9602], ["O", 0.7616, 0.6992, 0.6887], ["O", 0.2778, 0.5354, 0.909], ["O", 0.5925, 0.177, 0.8072], ["O", 0.2974, 0.0369, 0.8017], ["Sc", 0.6552, 0.5209, 0.9392], ["Nb", 0.4435, 0.1983, 0.7836], ["Sc", 0.7817, 0.2009, 0.878], ["O", 0.6844, 0.8555, 0.6389], ["O", 0.3142, 0.9878, 0.9173], ["O", 0.341, 0.9773, 0.682], ["Nb", 0.3697, 0.8326, 0.6735], ["O", 0.4957, 0.9892, 0.9596], ["Sc", 0.3879, 0.4743, 0.8207], ["O", 0.1787, 0.3397, 0.9582], ["O", 0.8353, 0.4065, 0.7441], ["O", 0.4666, 0.876, 0.8108], ["Sc", 0.4969, 0.1488, 0.9369], ["Sc", 0.8359, 0.8132, 0.7256], ["O", 0.2028, 0.1948, 0.6992], ["Nb", 0.1598, 0.1792, 0.7366], ["Sc", 0.7851, 0.3024, 0.7806], ["Sc", 0.4904, 0.162, 0.6635], ["O", 0.2217, 0.2689, 0.8289], ["O", 0.5299, 0.8685, 0.69], ["Nb", 0.9765, 0.6349, 0.9375], ["O", 0.9992, 0.5764, 0.8618], ["Nb", 0.8096, 0.5164, 0.8501], ["O", 0.8272, 0.5307, 0.9147], ["O", 0.5188, 0.3305, 0.6887], ["Sc", 0.6967, 0.0258, 0.6692], ["Sc", 0.0891, 0.7783, 0.8763], ["O", 0.7535, 0.1034, 0.7794], ["Sc", 0.3169, 0.8087, 0.9338], ["Sc", 0.1692, 0.5065, 0.6631], ["Sc", 0.6623, 0.315, 0.7171], ["Sc", 0.8337, 0.836, 0.8935], ["Sc", 0.9499, 0.6997, 0.7838], ["O", 0.7154, 0.8126, 0.7556], ["O", 0.1569, 0.8174, 0.9602], ["O", 0.8859, 0.7342, 0.8612], ["O", 0.7319, 0.3418, 0.8648], ["O", 0.9911, 0.5094, 0.9614], ["O", 0.9808, 0.0109, 0.7395], ["O", 0.8341, 0.1466, 0.9576], ["O", 0.35, 0.1867, 0.6408], ["O", 0.4627, 0.3542, 0.7984], ["O", 0.5794, 0.2346, 0.7549], ["Nb", 0.6654, 0.9816, 0.9336], ["O", 0.2007, 0.3654, 0.7434], ["O", 0.1352, 0.5761, 0.7476], ["O", 0.8277, 0.9592, 0.6876], ["O", 0.8176, 0.0102, 0.9094], ["O", 0.609, 0.0163, 0.8583], ["O", 0.0159, 0.422, 0.6925], ["O", 0.8285, 0.1757, 0.6413], ["O", 0.6216, 0.3311, 0.9591], ["O", 0.9304, 0.8529, 0.8012], ["O", 0.8068, 0.4758, 0.691], ["O", 0.5155, 0.0005, 0.6417], ["Sc", 0.8569, 0.9859, 0.7773], ["O", 0.3225, 0.1394, 0.9601], ["Sc", 0.1695, 0.5419, 0.8723], ["Sc", 0.5319, 0.7409, 0.7818], ["O", 0.8345, 0.1948, 0.8349], ["O", 0.5, 0.8453, 0.9113], ["O", 0.6606, 0.8614, 0.9619], ["O", 0.136, 0.6798, 0.912], ["O", 0.7105, 0.9026, 0.8102], ["Sc", 0.8525, 0.3518, 0.6645], ["Nb", 0.1586, 0.0115, 0.9344], ["Nb", 0.0338, 0.2462, 0.8222], ["O", 0.3331, 0.5755, 0.7935], ["O", 0.1269, 0.716, 0.7992], ["O", 0.9819, 0.3489, 0.7908], ["O", 0.6745, 0.1835, 0.6881], ["O", 0.5085, 0.538, 0.9651], ["O", 0.651, 0.1366, 0.9153], ["Sc", 0.7477, 0.7577, 0.8299], ["O", 0.8287, 0.5173, 0.8092], ["O", 0.3092, 0.4861, 0.6903], ["Sc", 0.3324, 0.3359, 0.6672], ["O", 0.8378, 0.6558, 0.9625], ["Sc", 0.9964, 0.1985, 0.9268], ["Sc", 0.6729, 0.5086, 0.6654], ["Sc", 0.4848, 0.8113, 0.8665], ["O", 0.1699, 0.9277, 0.8482], ["O", 0.6648, 0.788, 0.8665], ["O", 0.192, 0.3569, 0.6408], ["O", 0.2333, 0.6778, 0.6956]]}, "definitions": "The barrier for holes is the channel's valence edge less the insulator's, and that for electrons is the insulator's conduction edge less the channel's. By our own rule, the glass's valence edge passes over one filled level for every 20 anions, which in oxides usually puts it 0.2 to 0.7 eV under the highest, and with nitrogen can put it further. Its conduction edge passes over up to as many empty levels that are spread over fewer than ten atoms.", "run_times": ["r²SCAN and HSE06 on the channel's crystal (4 atoms): 11 s on 16 vCPUs (Intel Xeon).", "melt, quench and vibrations of the glass with PET-MAD, 6 runs (101 atoms): 1,791 to 2,035 s each on 4 vCPUs (AMD EPYC).", "r²SCAN relaxation of the glass in the DFT code, 6 runs (101 atoms): 154 to 974 s each on 16 vCPUs (AMD EPYC, Intel Xeon).", "levels of the glass in the DFT code, once with HSE06 and twice with dielectric-dependent PBE0, 6 runs (101 atoms): 238 to 1,320 s each on 16 vCPUs (AMD EPYC, Intel Xeon).", "melt and quench of the insulator on the channel with PET-MAD, 10 runs (289 atoms): 1,295 to 3,880 s each on 16 vCPUs (AMD EPYC).", "r²SCAN relaxation of the stack in the DFT code, 10 runs (379 atoms): 426 to 874 s each on 16 vCPUs (AMD EPYC, Intel Xeon)."]}